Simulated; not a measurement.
{"formula": "InMoSbO6", "space_group": "P4_2nm", "property": "altermagnetism and spin splitting", "method": {"name": "r²SCAN", "program": "dft", "known_error": "Its classing of a given order agreed with a second analysis for all 137 antiferromagnets in our tests, so it is as sure as the calculated order and structure."}, "notes": ["These values belong to the calculated collinear order, which may well not be the real one, and another order would have others.", "In the calculated order, spins are opposed in half of the Mo–Mo pairs at 4.74 Å and in half at 5.86 Å. The real crystal's pattern can be another.", "The values leave out spin–orbit coupling.", "The remaining notes are on the crystal's structure and ground state.", "r²SCAN can choose the wrong magnetic order, or give one to a crystal that really has none."], "caution": "The crystal's structure or ground state is in some doubt; see the notes after the results.", "values": {"is_altermagnet": false, "largest_spin_moment_within_a_sphere_μB": 1.06, "best_other_order_less_best_altermagnet_meV_per_magnetic_atom": -1.2}, "structure": {"cell": {"a": 4.741, "c": 9.609}, "sites": [["In", "2a", 0, 0, 0], ["Mo", "2a", 0, 0, 0.3323], ["Sb", "2a", 0, 0, 0.6665], ["O", "4c", 0.1843, 0.1843, 0.5017], ["O", "4c", 0.2004, 0.2004, 0.8227], ["O", "4c", 0.2033, 0.2033, 0.1733]], "relaxed_in": "r²SCAN", "starting_structure": "a calculated one from the Alexandria database"}, "ground_state": {"method": "r²SCAN", "program": "dft", "energy_above_hull_meV_per_atom": 65, "magnetic_order": "antiferromagnetic"}, "notes_on_the_results": {"notes": ["It isn't an altermagnet, since a translation takes one spin's atoms to the other's, which makes the two spins' bands the same at every k-point. Of the orders that were searched, the best altermagnet lies 1.2 meV per Mo higher.", "The remaining notes are on the crystal's structure and ground state.", "In its magnetic order, a distortion strains the crystal by up to 0.6% and shifts atoms by up to 0.03 Å, which is averaged out in the structure that is given.", "Without a U, the gap in r²SCAN of a compound with moments on an open d shell can be several times too narrow."]}}